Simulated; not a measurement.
{"formula": "Tl2Cu2SnS4", "space_group": "Ibam", "property": "relaxed structure and ground state", "method": {"name": "RPBE", "program": "dft", "in_general": "The crystal is relaxed with density functional theory in a plane-wave PAW code, using RPBE, a GGA functional, with spin. DFT starts from a learned potential's guess (PET-MAD or PET-OMat) where that lies near the starting structure, and from the starting structure too where the guess goes far. A few collinear magnetic orders are tried wherever a moment survives, and the relaxation keeps the starting symmetry unless such an order lowers it. All this is at 0 K, for perfectly ordered crystals, without zero-point energy, spin–orbit coupling, a Hubbard U or long-range dispersion forces.", "caveats": ["Spin–orbit coupling, which is left out, may narrow or close this gap. In our tests on 202 insulators with thallium, pooled over methods from PBE and r²SCAN to hybrids and G₀W₀, it took 0.15 eV off the gap in the median, and up to 1.0."]}, "structure": {"cell": {"a": 5.404, "b": 12.005, "c": 14.111}, "sites": [["Tl", "8j", 0.2423, 0.3803, 0], ["Cu", "8g", 0, 0.2736, 0.25], ["Sn", "4a", 0, 0, 0.25], ["S", "16k", 0.2283, 0.1313, 0.1489]], "relaxed_in": "RPBE", "starting_structure": "a measured one from the Crystallography Open Database", "before_relaxation": {"space_group": "Ibam", "cell": {"a": 5.379, "b": 11.268, "c": 13.413}, "sites": [["Tl", "8j", 0.2345, 0.3784, 0], ["Cu", "8g", 0, 0.2809, 0.25], ["Sn", "4a", 0, 0, 0.25], ["S", "16k", 0.2309, 0.1283, 0.1415]]}}, "values": {"volume_Å3_per_atom": 25.43, "density_g_per_cm3": 5.68, "formation_energy_eV_per_atom": -0.297, "band_gap_eV": 0.38, "least_direct_gap_eV": 0.69, "magnetic_order": "none"}, "measured": ["Measured at 175 K: a = 5.379 Å, b = 11.268 Å and c = 13.413 Å (McGuire et al., Chemistry of Materials, 2005; COD 4000522). The relaxed volume is 12.6% larger. In the measured cell, the relaxed fractional coordinates put every atom within 0.11 Å of its measured place."], "notes_on_the_results": {"notes": ["Relaxed Tl₂Cu₂SnS₄: space group Ibam, 18 atoms in the primitive cell, 25.43 Å³ per atom, 5.68 g/cm³", "Neighbours: Tl has 8 S at 3.37 to 3.68 Å [TlS₈ cube]. Cu has 4 S (2 at 2.34 and 2 at 2.54 Å) and 2 Cu at 2.76 Å [CuS₄ tetrahedron, angles 96 to 122°]. Sn has 4 S at 2.46 Å [SnS₄ tetrahedron, angles 100 to 120°]. S has 2 Cu at 2.34 and 2.54 Å, 1 Sn at 2.46 Å and 4 Tl at 3.37 to 3.68 Å. The shortest Cu–Sn distance is 3.28 Å, Tl–Tl 3.89 Å and Tl–Cu 3.98 Å.", "Formation energy: −0.297 eV per atom, from hcp Tl (space group P6_3/mmc), fcc Cu (space group Fm-3m), grey Sn (space group Fd-3m) and orthorhombic S₈ (space group Fddd).", "Magnetism: no moments survive from a start with parallel spins.", "Band gap (RPBE): 0.38 eV, indirect, from a point near k = (0.34, 0, 0) to Γ. The least direct gap is 0.69 eV, at Γ. Spin–orbit coupling, which is left out, may narrow or close this gap. In our tests on 202 insulators with thallium, pooled over methods from PBE and r²SCAN to hybrids and G₀W₀, it took 0.15 eV off the gap in the median, and up to 1.0. Here k is in the reciprocal axes of the conventional cell."]}, "run_times": {"this_calculation": ["RPBE single point, 4 runs (18 atoms): from 11 s (24 k-points, light settings) to 29 s (96 k-points) on 4 vCPUs (Intel Xeon), summing to 81 s.", "RPBE relaxation, 2 runs (18 atoms): 5 s (81 k-points, 2 steps) and 13 s (72 k-points, 8 steps) on 16 vCPUs (AMD EPYC).", "RPBE single point with band energies (18 atoms, 72 k-points, bands at 72 k-points): 11 s on 16 vCPUs (AMD EPYC).", "RPBE single point with band energies (18 atoms, 72 k-points, bands at 12 k-points): 22 s on 4 vCPUs (Intel Xeon).", "Together these used 15 vCPU-minutes."]}}